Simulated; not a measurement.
{"formula": "WMoSe4", "space_group": "P-6m2", "property": "point defect", "of": {"defect": "Ni on W's site"}, "method": {"name": "HSE06 supercell at one k-point, with the atoms held where r²SCAN+rVV10 left them after a search in PBEsol, and corrected for its size, with a higher spin's energy counted from its closed shell's by a second code", "program": "VASP 6.6.1, with our DFT code for the band gap and the permittivities, our DFT code for the energy of a higher spin against its closed shell, and pydefect 0.10.1 for the correction", "known_error": "Twelve levels of V to Ni in five semiconductors, none an oxide or halide, lay 0.2 eV too near the valence band on average and up to 0.75. None of those checks against measurement had a state whose energy was counted from its closed shell's by a second code, as one is here."}, "notes": ["Charges from +2 to −4 were calculated, in a supercell of 54 atoms whose images lie 9.9 Å apart. There, at one mean-value k-point, away from Γ, VASP relaxed 35 defect structures with PBEsol, and then, with r²SCAN+rVV10, the best at each charge that the defect held. A relaxation stops, often at its first step in the second functional, once it is predicted to gain under 4 meV more in the first or 8 meV in the second, and that gain is counted. One that runs out of steps may have up to 50 meV left. The size correction (after Kumagai and Oba) uses a static permittivity of 6.6 to 15.5 by axis.", "Only the nearest neighbours are listed, so longer bonds may be left out."], "caution": "The crystal's structure or ground state is in some doubt; see the notes after the results.", "values": {"host_band_gap_eV": 1.42, "stable_charges": null, "transition_levels": [{"charges": "+1/0", "above_valence_band_eV": null, "below_conduction_band_eV": null}, {"charges": "0/-1", "above_valence_band_eV": 0.82, "below_conduction_band_eV": 0.6}, {"charges": "-1/-2", "above_valence_band_eV": 1.37, "below_conduction_band_eV": 0.05}]}, "structure": {"cell": {"a": 3.302, "c": 13.122}, "sites": [["W", "1a", 0, 0, 0], ["Mo", "1d", "1/3", "2/3", 0.5], ["Se", "2g", 0, 0, 0.3736], ["Se", "2h", "1/3", "2/3", 0.1269]], "relaxed_in": "r²SCAN+rVV10", "starting_structure": "a calculated one from the Alexandria database"}, "ground_state": {"method": "r²SCAN+rVV10", "program": "our DFT code", "energy_above_hull_meV_per_atom": 1, "magnetic_order": "none"}, "notes_on_the_results": {"notes": ["VASP then ran HSE06 on six of the defect's structures and on the perfect cell, with the atoms held. Those are the states that were stable in r²SCAN or might become so, and the hybrid hasn't tested any other charge. The valence-band top is the perfect cell's highest level, moved by r²SCAN's step from its k-point to the true top, and the gap of 1.4 eV is HSE06's by our DFT code. These values leave out spin–orbit coupling, which narrows the ground state's gap by 0.06 eV.", "The level (0/−1) lies 0.82 eV above the valence-band top and 0.60 eV below the conduction-band bottom. (−1/−2) lies 1.37 eV above the valence-band top and 0.05 eV below the conduction-band bottom.", "At a charge of −2, it has 4 Se at 2.30 to 2.33 Å, where W had 6 Se at 2.53 Å (of which 2 Se are now 2.85 to 3.17 Å away), and lies 0.7 Å off the site. At a charge of −1, with one unpaired electron and 77% of the atoms' spin on four W, it has 5 Se at 2.30 to 2.51 Å, where W had 6 Se at 2.53 Å (of which 1 Se is now 3.38 Å away), and lies 0.7 Å off the site. At a charge of 0, with two unpaired electrons and 77% of the atoms' spin on four W and one Ni, it has 5 Se at 2.31 to 2.53 Å, where W had 6 Se at 2.53 Å (of which 1 Se is now 3.39 Å away), and lies 0.6 Å off the site. At a charge of +1, with one unpaired electron and 71% of the atoms' spin on two W, it has 5 Se at 2.32 to 2.52 Å, where W had 6 Se at 2.53 Å (of which 1 Se is now 3.37 Å away), and lies 0.6 Å off the site.", "Where a closed shell's last filled and first empty orbitals lay close in energy and were at least partly localised, our DFT code relaxed it in r²SCAN+rVV10 both without spin and as a triplet. For the charge of +2, where they lay 0.26 eV apart, the triplet lies 0.30 eV higher than the closed shell once the spread carriers have moved with the band edges (0.11 eV higher before). For the charge of 0, where they lay 0.31 eV apart, the triplet was then relaxed in VASP too, and there it lies no higher or lower than the closed shell. So the spin at 0 is unsure in r²SCAN+rVV10. For the charge of −2, where they lay 0.32 eV apart, the triplet lies 0.09 eV higher than the closed shell. So the spin at −2 is unsure in r²SCAN+rVV10. Our DFT code then ran HSE06 on both spins, each held at its own structure in r²SCAN+rVV10. The higher spin's energy is VASP's for the closed shell plus our DFT code's difference, and its atoms' spins are our DFT code's, by Hirshfeld's partition. In HSE06 the triplet at +2 is 0.12 eV higher than the closed shell. That is too near for HSE06 to settle the spin. At the closed shell's structure instead, the triplet puts a carrier into a band. In HSE06 the triplet at 0 is 0.06 eV lower than the closed shell, and takes its place. That is too near for HSE06 to settle the spin. In HSE06 the triplet at −2 is 0.03 eV higher than the closed shell. That is too near for HSE06 to settle the spin. No state with opposed spins and no net moment was sought.", "Where Ni has a partly filled d or f shell, its levels are less sure, since its structures and spins are r²SCAN's, and a hybrid too can misplace such a shell. That near the conduction-band bottom, and at so high a charge, (−1/−2) may not lie in the gap at all, given the error of the correction for the cell's size. Not every starting structure settled in the search for a distortion that traps a hole at a charge of −2, so a lower state at a charge of −1 may have been missed.", "With two or more holes, this defect may have a lower structure than the search found, since the atoms around it can then bond or move in more ways than were tried. So the values that this is likeliest to change aren't given, and the others are for the structures that were found.", "The remaining notes are on the crystal's structure and ground state.", "At its size, the gap in r²SCAN+rVV10 is typically 20 to 40% too narrow, by our tests, and can be under half the real one."]}, "run_times": {"this_property": ["Our DFT code, r²SCAN single point, 2 runs (6 atoms): 7 s (98 k-points) and 10 s (363 k-points) on 4 vCPUs (AMD EPYC).", "Our DFT code, r²SCAN single point with band energies, 3 runs (6 atoms): from 7 s (98 k-points, bands at 70 k-points) to 16 s (98 k-points, bands at 18 k-points) on 4 vCPUs, summing to 30 s.", "Our DFT code, HSE06 single point with band energies (6 atoms, 128 k-points, bands at 2 k-points): 35 s on 16 vCPUs (AMD EPYC).", "Our DFT code, r²SCAN DFPT Γ-point phonons, permittivity and Born charges with their ground state (6 atoms, 300 k-points, further k-points of its own for the field's response): 34 s on 16 vCPUs (AMD EPYC).", "pydefect, finite-size charge corrections, 52 runs: 2 to 4 s each on 4 vCPUs, summing to 2.4 min.", "Our DFT code, r²SCAN+rVV10 relaxation of a supercell's atoms, to compare its spins, 6 runs (54 atoms, 1 k-point): from 2.0 min (2 steps) to 17 min (spin-polarised, 5 steps) on 4 vCPUs (Intel Xeon), summing to 47 min.", "Our DFT code, HSE06 single point of a supercell, to compare its spins, 7 runs (54 atoms, 1 k-point): from 1.9 min to 22 min (spin-polarised) on 4 vCPUs (Intel Xeon), summing to 73 min.", "Its runs, timed or not, include those on the perfect crystal, and the semilocal search for the defect's structures."]}}